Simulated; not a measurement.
{"formula": "Sr3Mg7Ag2", "space_group": "R-3m", "property": "Bader charges", "method": {"name": "r²SCAN, with Bader's analysis of the density", "program": "our DFT code", "known_error": "In our tests on over 100 crystals, our DFT code's and VASP's mean charges of an element differed by 0.01 e in the median, and by about 0.3 e at most, in perchlorates, where our DFT code's match a calculation with all the electrons."}, "notes": ["Sites are numbered by element in the order of the structure's list, and are given only where an element's atoms differ by 0.05 e or more.", "A Bader charge is not an oxidation state: in a salt it's usually smaller, and in an alloy it also counts how the atoms share the space.", "Our own script averages the atoms' charges, and gives any maximum of the density on a bond between two like atoms of a non-metal or metalloid to those atoms.", "Electrons between the atoms, as in an electride, count as an atom's unless the density has a maximum there."], "values": {"mean_charges_e": {"Sr": 1.22, "Mg": 0.28, "Ag": -2.81}, "charges_of_unlike_sites_e": {"Sr1": 1.34, "Sr2": 1.16, "Mg1": -0.63, "Mg2": 0.43}, "mean_basin_volumes_Å3": {"Sr": 24.0, "Mg": 23.3, "Ag": 49.7}}, "structure": {"cell": {"a": 6.304, "c": 29.152}, "sites": [["Sr", "3a", 0, 0, 0], ["Sr", "6c", 0, 0, 0.1445], ["Mg", "3b", 0, 0, 0.5], ["Mg", "18h", 0.1667, 0.8333, 0.2581], ["Ag", "6c", 0, 0, 0.3333]], "relaxed_in": "r²SCAN", "starting_structure": "a calculated one from the Alexandria database"}, "ground_state": {"method": "r²SCAN", "program": "our DFT code", "energy_above_hull_meV_per_atom": 28, "magnetic_order": "none"}, "run_times": {"this_property": ["Our DFT code, r²SCAN single point with Bader charges (12 atoms, 256 k-points): 25 s on 4 vCPUs (AMD EPYC)."]}}